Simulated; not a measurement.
{"formula": "C16H12F5NO2", "space_group": "P2_1", "property": "orbital make-up of the electronic states", "method": {"name": "r²SCAN+rVV10, with Löwdin's projections of the states", "program": "our DFT code", "known_error": "In our tests on 61 crystals, our DFT code and VASP agreed within 0.05 eV on a centre and 1 point on a share nine times in ten, but another choice of orbitals often changes a share by 10 to 60% of itself, and typically moves a centre by 0.1 eV, or by 0.3 for an early metal's d and 0.7 for a metal's p."}, "notes": ["Our DFT code projects the states on free atoms' orbitals, made orthogonal by Löwdin's method, and our own script averages over energy, so counts and shares are approximate.", "A shell's centre is the mean energy of the middle 80% of its filled states, over all its element's atoms, and its marks are the means around their 10% and 90% points. Its count includes its share of the bonds, so a formally empty shell has one too.", "Energies are from the valence-band top, and states are counted down to −12 eV. A shell may have gaps between its marks, so its centre is a mean and needn't be a level. Weight in a distant band can pull a mark far out, and the centre too.", "The shares of the highest filled and the lowest empty state are means over any states that are degenerate with them. Those within 0.3 eV can differ, since a flatter band nearby can outweigh that state.", "The rest of the states lies in shells that aren't named, such as most elements' outer s, or in no orbital, as between the atoms.", "The remaining notes are on the crystal's structure and ground state.", "In a crystal of molecules, the gap in r²SCAN+rVV10 was typically 35 to 45% narrower than by G₀W₀ in our tests."], "caution": "Some of these results are doubtful; see the notes after them.", "values": {"filled_shells": {"C 2p": {"electrons_per_atom": 2.5, "centre_eV": -5.34, "lower_mark_eV": -9.4, "upper_mark_eV": -1.3}, "H 1s": {"electrons_per_atom": 0.6, "centre_eV": -5.32, "lower_mark_eV": -9.2, "upper_mark_eV": -2.9}, "O 2p": {"electrons_per_atom": 4.4, "centre_eV": -4.07, "lower_mark_eV": -7.9, "upper_mark_eV": -1.1}, "N 2p": {"electrons_per_atom": 3.6, "centre_eV": -5.9, "lower_mark_eV": -10.3, "upper_mark_eV": -1.6}, "F 2p": {"electrons_per_atom": 5.0, "centre_eV": -6.9, "lower_mark_eV": -9.8, "upper_mark_eV": -4.2}}, "shares_within_0.3_eV_of_the_valence_band_top_percent": {"C 2p": 66, "O 2p": 22, "N 2p": 6, "H 1s": 4, "the rest": 1}, "shares_within_0.3_eV_of_the_conduction_band_bottom_percent": {"C 2p": 76, "O 2p": 8, "F 2p": 5, "N 2p": 5, "the rest": 4}, "shares_of_the_highest_filled_state_percent": {"C 2p": 66, "O 2p": 23, "N 2p": 5, "H 1s": 4, "the rest": 1}, "shares_of_the_lowest_empty_state_percent": {"C 2p": 76, "O 2p": 9, "N 2p": 5, "F 2p": 5, "the rest": 4}}, "structure": {"cell": {"a": 4.701, "b": 10.259, "c": 14.524, "beta": 96.96}, "sites": [["C", "2a", -0.0106, 0, 0.2805], ["C", "2a", 0.0332, 0.1264, 0.4282], ["C", "2a", 0.0899, 0.1403, 0.9722], ["C", "2a", 0.0976, 0.116, 0.3369], ["C", "2a", 0.1194, 0.2133, 0.1367], ["C", "2a", 0.1304, 0.6671, 0.3944], ["C", "2a", 0.1385, 0.2297, 0.4841], ["C", "2a", 0.1579, 0.1466, 0.8821], ["C", "2a", 0.2152, 0.2221, 0.042], ["C", "2a", 0.2655, 0.2132, 0.3027], ["C", "2a", 0.318, 0.3221, 0.4503], ["C", "2a", 0.3549, 0.2385, 0.8598], ["C", "2a", 0.3813, 0.3156, 0.3597], ["C", "2a", 0.4085, 0.3146, 0.0173], ["C", "2a", 0.434, 0.9172, 0.6774], ["C", "2a", 0.4779, 0.3236, 0.9275], ["H", "2a", 0.0552, 0.4203, 0.6739], ["H", "2a", 0.0597, 0.5659, 0.3862], ["H", "2a", 0.0976, 0.5514, 0.5457], ["H", "2a", 0.1658, 0.7066, 0.3273], ["H", "2a", 0.1448, 0.9679, 0.2353], ["H", "2a", 0.2082, 0.523, 0.7643], ["H", "2a", 0.2335, 0.8753, 0.6952], ["H", "2a", 0.3294, 0.6718, 0.4417], ["H", "2a", 0.4074, 0.3994, 0.496], ["H", "2a", 0.3811, 0.9937, 0.6261], ["H", "2a", 0.4583, 0.4616, 0.2594], ["H", "2a", 0.4663, 0.7206, 0.8041], ["O", "2a", 0.0839, 0.2473, 0.5729], ["O", "2a", 0.1385, 0.7071, 0.8569], ["N", "2a", 0.326, 0.2117, 0.2091], ["F", "2a", 0.0396, 0.0635, 0.8181], ["F", "2a", 0.0967, 0.5494, 1.0093], ["F", "2a", 0.3387, 0.9142, 0.0946], ["F", "2a", 0.4255, 0.2451, 0.774], ["F", "2a", 0.5244, 0.4014, 0.0788]], "relaxed_in": "r²SCAN+rVV10", "starting_structure": "a measured one from the Crystallography Open Database"}, "ground_state": {"method": "r²SCAN+rVV10", "program": "our DFT code", "energy_above_hull_meV_per_atom": 332, "magnetic_order": "none"}, "notes_on_the_results": {"notes": ["What a shell has below the lowest energy that is counted, as in the 2s bands of N, O and F, is left out, so its count can be short. That limit may run through a band here, so the marks and centres of N 2p may depend on it.", "The remaining notes are on the crystal's structure and ground state.", "Its volume ends 6% smaller than in the measured structure from which it began. The calculation leaves out thermal and zero-point expansion."]}, "run_times": {"this_property": ["Our DFT code, r²SCAN+rVV10 single point with density of states (72 atoms, 54 k-points, 288-point k-mesh for the density of states): 7.3 min on 16 vCPUs (Intel Xeon)."]}}